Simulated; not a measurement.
{"material": "an amorphous solid of 70.5% SiO₂, 10.4% CaO, 13.2% Na₂O, 5.9% MgO by moles", "nominal_atomic_percent": {"Ca": 3.65, "Mg": 2.09, "Na": 9.31, "O": 60.1, "Si": 24.85}, "how_its_cells_were_made": "The learned potential PET-MAD-S 1.6 cooled 6 melts of about 100 atoms (starting temperature 3700 to 4100 K) at 81 to 90 K/ps, with its pressure corrected to DFT's, to 45% of their starting temperature, and then to 300 K in a few ps. VASP, in r²SCAN+rVV10 without spin, then relaxed each glass's atoms and volume at 0 K. Springs kept the hot anions from pairing. So fast a quench leaves more disorder than a real glass has, and the composition may really crystallise or unmix.", "cell": "Number 5 of 6. One cell's values scatter about the glass's.", "atoms_in_the_cell": {"Ca": 3, "Mg": 3, "Na": 8, "O": 58, "Si": 24}, "structure": {"method": "A learned potential's quench, last relaxed in r²SCAN+rVV10 by our DFT code.", "cubic_cell_side_angstrom": 11.067, "positions_angstrom": {"Ca": [[0.01, 5.65, 1.76], [4.84, 9.56, 7.79], [8.58, 6.46, 4.96]], "Mg": [[8.85, 10.43, 8.36], [1.88, 3.3, 1.2], [8.76, 5.45, 8.06]], "Na": [[5.38, 3.66, 3.44], [1.35, 9.12, 0.83], [2.65, 5.9, 3.68], [0.06, 4.84, 9.63], [2.83, 4.27, 8.95], [1.96, 9.16, 5.67], [5.66, 6.98, 9.87], [4.04, 6.7, 6.02]], "O": [[10.39, 9.65, 2.92], [7.01, 5.25, 9.12], [8.74, 4.93, 1.3], [8.3, 2.84, 10.74], [5.5, 8.42, 3.05], [1.89, 7.02, 1.63], [10.8, 3.6, 0.57], [10.85, 1.67, 6.82], [10.13, 3.43, 4.22], [1.82, 8.81, 8.09], [6.93, 7.0, 1.12], [1.88, 4.96, 11.03], [1.59, 6.09, 7.95], [1.39, 10.7, 9.91], [10.65, 10.18, 7.89], [7.32, 10.11, 7.25], [0.9, 4.53, 5.76], [10.18, 6.97, 3.36], [1.25, 4.18, 3.04], [4.26, 8.96, 5.44], [6.77, 9.63, 1.04], [5.84, 9.21, 9.68], [9.06, 9.65, 5.25], [6.21, 4.46, 1.28], [9.43, 6.61, 9.65], [0.37, 10.75, 5.01], [3.5, 2.61, 6.82], [10.24, 6.34, 6.68], [1.67, 7.01, 5.51], [7.75, 4.8, 6.27], [9.81, 7.9, 0.96], [4.02, 7.43, 8.09], [9.35, 0.86, 4.03], [9.81, 3.78, 8.21], [8.4, 2.25, 6.46], [8.49, 9.21, 10.05], [6.83, 8.17, 5.46], [2.11, 0.46, 6.65], [3.77, 3.71, 1.69], [4.82, 3.97, 10.2], [7.22, 0.38, 10.24], [7.21, 5.71, 3.39], [4.22, 6.08, 0.53], [8.98, 1.33, 8.71], [1.8, 2.12, 8.81], [8.98, 2.35, 2.03], [4.91, 4.46, 7.75], [11.05, 8.68, 10.03], [2.4, 1.59, 0.32], [7.63, 2.96, 4.15], [3.6, 0.58, 8.85], [4.08, 4.67, 5.16], [6.57, 2.58, 8.84], [1.29, 2.13, 4.73], [6.44, 10.39, 4.69], [2.44, 7.38, 10.16], [8.1, 8.5, 2.93], [5.88, 2.87, 5.89]], "Si": [[5.58, 8.97, 4.58], [5.94, 4.11, 8.99], [2.83, 1.48, 7.69], [9.04, 2.4, 3.62], [4.58, 3.73, 6.32], [0.65, 9.63, 8.89], [0.82, 1.03, 5.81], [6.99, 9.85, 10.52], [2.59, 6.35, 0.36], [6.77, 8.35, 2.02], [10.03, 10.5, 4.26], [0.74, 6.08, 6.4], [9.25, 3.41, 0.84], [7.72, 1.82, 9.67], [7.43, 3.34, 5.75], [0.69, 3.63, 4.43], [4.7, 4.49, 0.69], [2.5, 7.37, 8.53], [9.59, 2.39, 7.54], [9.62, 7.99, 10.38], [7.51, 9.69, 5.73], [7.29, 5.53, 1.84], [2.29, 0.99, 9.96], [9.65, 8.22, 2.55]]}}, "density": {"method": "The volume that VASP's r²SCAN+rVV10 gave after the learned potential's quench.", "known_error": "It was 4% from the measured density (root mean square) in 45 oxide glasses and dense films.", "g_per_cm3": 2.42}, "thermal_conductivity": {"method": "Calculated by the harmonic theory of Allen and Feldman, in r²SCAN+rVV10 without spin, by our plane-wave PAW DFT code. That relaxed the cell's atoms again at its volume, to 0.003 eV/Å, and found its force constants by perturbation theory, at 500 eV and Γ. They were interpolated to 4×4×4 wavevectors, with the long-ranged forces of the Born charges. A mode's diffusivity sums its couplings to the others by the heat flux, and we gave that sum's delta function a Gaussian's standard deviation of 1.4 meV, which is four spacings of the lower half of the modes. The modes have Bose–Einstein statistics, and the structure is frozen at every temperature. Anharmonicity, the long free paths of sound waves, any electrons' heat and a film's interfaces are left out.", "known_error": "It usually reads low, and it failed its check on films. For about 55 bulk oxide glasses at room temperature, it gave a median 0.8 of the measured value, and 0.65 to 1.1 for eight in ten. About a quarter of those were measured as diffusivities, which we multiplied by our own heat capacities. For 19 oxide and nitride films the median was 0.8 too, but that range was 0.5 to 1.6, and it predicted the changes between one laboratory's films no better than assuming none. In–Zn and In–Ga–Zn oxides read 0.45 to 0.75, and no oxide of Hf or Zr could be checked. Other temperatures are nearly unchecked, and the cold values can be much lower still, as Si₃N₄'s was at 100 K.", "at_300_k_w_per_m_k": 0.773, "along_x_y_and_z_at_300_k_w_per_m_k": [0.707, 0.787, 0.825], "by_temperature_w_per_m_k": {"100 K": 0.411, "150 K": 0.559, "200 K": 0.655, "250 K": 0.723, "300 K": 0.773, "400 K": 0.841, "500 K": 0.884, "600 K": 0.912}}, "dielectric_response": {"method": "Perturbation theory in r²SCAN+rVV10 by our DFT code, on a shifted 2×2×2 mesh, with the ions' part from the harmonic modes at Γ. One soft mode can dominate that part in a cell.", "known_error": "These weren't themselves checked against measurements. In 356 oxide cells both constants were a median 2% above those of a method in VASP, whose static constant erred by about 25% against measured oxides. That one was 1.6 to 1.8 times too high for five of nine films with much La or Zr, and only 0.4 to 0.6 of the four highest measured constants, those of Nb₂O₅, SrTa₂O₆, LaLuO₃ and a bismuth borate.", "electronic_dielectric_constant": 2.29, "static_dielectric_constant": 5.39, "mean_born_charges_e": {"Ca": 2.28, "Mg": 2.01, "Na": 1.07, "O": -1.62, "Si": 3.02}}, "run_times": ["r²SCAN+rVV10 relaxation, perturbation theory with a field and Allen–Feldman sums in our DFT code (96 atoms): 481 s on 16 vCPUs (AMD EPYC)."]}